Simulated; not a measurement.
{"material": "amorphous AlNbO₄ on monolayer WSe₂", "family": "amorphous insulators on monolayer channels", "design": {"channel": "WSe2", "host": "Nb", "guest": "Al", "share": 0.5, "nitrogen": 0}, "what": "one periodic stack of amorphous AlNbO₄ and monolayer WSe₂, with two interfaces", "formula": "Al21Nb21W12H8O88Se24", "method": "A stack is periodic, with one perfect trigonal prismatic sheet of 12 formula units between the two faces of a film of the insulator. The film was melted and quenched alone by the learned potential PET-MAD, with every mass set to 25 u, and four hydrogens on each face, which extra anions balance (two H₂O in an oxide). Restraints kept it within 21 Å, the anions apart, and each hydrogen on an anion near its face. That potential, with D3's dispersion, laid the sheet on the film and set the stack's height. Then r²SCAN+rVV10 relaxed its atoms for up to about eight steps at Γ, and r²SCAN at one other k-point lined up the sheet and the film's middle by the potentials at their atoms. The insulator's edges are medians over 6 cells of the glass alone, which PET-MAD quenched and r²SCAN relaxed. They are from PBE0 with 1/ε∞ of exact exchange, in one snapshot of PET-MAD's zero-point and 300 K vibrations. The sheet is cut from the 2H crystal, as r²SCAN+rVV10 relaxes that. Its edges are the free sheet's in HSE06, each moved as spin–orbit coupling moves r²SCAN's. The code is our DFT code, but for the crystal, the spin–orbit shifts and the glass's ε∞, which are VASP's.", "check_against_measurements": {"summary": "This method failed its check, against 20 barriers for holes by photoemission on MoS₂ and WS₂ of one or more layers. A change of insulator was 1.31 eV off (root mean square), where 0.5 was allowed and predicting no change gives 1.28. The values were 1.0 eV off, and the worst, one each of TiO₂ and ZnO, 2.5 eV. Three changes of channel on silica were 0.95 eV off, against 0.57. Six conduction edges by internal photoemission were from 0.4 eV too low to 1.4 eV too high. These figures are from before hydrogen was tethered to the anions in the melt. The channel's gap, which the barrier for electrons subtracts, is unchecked, as are the density, the permittivity and the bonds.", "properties": {}}, "caveats": ["The barriers rest on the dipoles of the film's faces, which the potential and the assumed amount of hydrogen set, and the standard errors leave that out. The potential feels no long-range field, and nothing keeps a film unpolarised. So a stack's barriers are for the film's middle, between faces whose own can differ by 2 eV. An insulator that is grown on a sheet may meet it quite differently, and its screening of the sheet's gap isn't included.", "A stack has a gap if r²SCAN gives it over 0.3 eV at its one k-point. The others are averaged in, and the mean is unsound if they are the majority.", "By our own rule, a cell is partly crystallised if its cations' strongest Bragg peak is over half a perfect crystal's. Glassy ones have 0.15 to 0.4 of it, and some lie between.", "The hybrid's gaps of these glasses can miss those of real films by about 2 eV either way. Silica's is 9.9 eV against a measured 8.9 (Afanas'ev and Stesmans, 2000).", "The quick quench leaves defects in some films, such as molecules of water, or silicon with under four anions."], "this_stack": {"electron_barrier_ev": 0.398, "hole_barrier_ev": 3.704, "r2scan_gap_at_one_k_point_ev": 1.224}, "mean_of_all_stacks": {"electron_barrier_ev": 0.143, "hole_barrier_ev": 3.961, "percent_with_a_gap": 93.75}, "partly_crystallised": false, "strongest_bragg_peak_of_the_cations": 0.175, "closest_pair_across_without_hydrogen": {"atoms": "Se–Nb", "angstrom": 2.84}, "hydrogens_on_no_anion": 0, "oxygens_with_two_or_more_hydrogens": 0, "quench_ps": 14.7, "structure_from_learned_potential": {"lattice_angstrom": [[11.424, 0.0, 0.0], [-5.712, 9.894, 0.0], [0.0, 0.0, 26.822]], "sites_fractional": [["W", 0.1704, 0.6914, 0.0605], ["Se", 0.8392, 0.3582, 0.9994], ["Se", 0.8358, 0.3584, 0.1232], ["W", 0.3372, 0.0242, 0.0597], ["Se", 0.0036, 0.6907, 0.9981], ["Se", 0.0037, 0.6912, 0.1226], ["W", 0.1708, 0.1915, 0.0609], ["Se", 0.8378, 0.8587, 0.9987], ["Se", 0.838, 0.8577, 0.1229], ["W", 0.3373, 0.525, 0.0615], ["Se", 0.0041, 0.1916, 0.9993], ["Se", 0.0042, 0.191, 0.1231], ["W", 0.503, 0.8575, 0.0605], ["Se", 0.1711, 0.5238, 0.9995], ["Se", 0.1707, 0.5255, 0.1233], ["W", 0.503, 0.3591, 0.0607], ["Se", 0.1703, 0.0253, 0.9989], ["Se", 0.1715, 0.0242, 0.1223], ["W", 0.6702, 0.693, 0.0609], ["Se", 0.3361, 0.3589, 0.9991], ["Se", 0.3368, 0.3572, 0.1227], ["W", 0.8374, 0.0244, 0.0612], ["Se", 0.503, 0.6907, 0.9987], ["Se", 0.5038, 0.6921, 0.123], ["W", 0.6711, 0.1918, 0.0605], ["Se", 0.3368, 0.857, 0.998], ["Se", 0.3367, 0.8585, 0.1223], ["W", 0.8376, 0.5254, 0.0608], ["Se", 0.5061, 0.1949, 0.9982], ["Se", 0.5028, 0.1907, 0.1215], ["W", 0.0042, 0.8574, 0.0605], ["Se", 0.6702, 0.5265, 0.9995], ["Se", 0.6703, 0.5263, 0.1222], ["W", 0.0042, 0.3583, 0.0615], ["Se", 0.6707, 0.0243, 0.9993], ["Se", 0.6699, 0.0247, 0.1226], ["Nb", 0.6004, 0.7284, 0.619], ["Al", 0.9747, 0.7006, 0.3735], ["O", 0.7899, 0.2976, 0.5988], ["O", 0.1597, 0.2658, 0.4893], ["O", 0.7656, 0.3564, 0.29], ["O", 0.824, 0.5408, 0.368], ["O", 0.6067, 0.3656, 0.5454], ["O", 0.0925, 0.904, 0.885], ["Al", 0.2049, 0.5164, 0.7301], ["Al", 0.6577, 0.5221, 0.3597], ["O", 0.1819, 0.44, 0.6717], ["O", 0.2546, 0.9521, 0.4056], ["O", 0.0697, 0.3813, 0.5792], ["Nb", 0.9574, 0.4555, 0.5811], ["O", 0.3596, 0.278, 0.4223], ["O", 0.1312, 0.625, 0.7287], ["O", 0.0786, 0.2741, 0.8574], ["Nb", 0.5919, 0.2954, 0.8846], ["O", 0.7825, 0.1381, 0.6924], ["O", 0.333, 0.3753, 0.3138], ["O", 0.3534, 0.0878, 0.7214], ["O", 0.7934, 0.2566, 0.3866], ["O", 0.3108, 0.259, 0.6758], ["O", 0.5749, 0.8009, 0.7882], ["O", 0.4404, 0.3205, 0.8931], ["O", 0.6145, 0.077, 0.7946], ["O", 0.249, 0.6551, 0.8232], ["O", 0.8615, 0.5993, 0.2251], ["O", 0.7861, 0.6528, 0.5062], ["Nb", 0.1721, 0.2824, 0.6475], ["O", 0.643, 0.8035, 0.5407], ["O", 0.8378, 0.8913, 0.4532], ["O", 0.6199, 0.5934, 0.5881], ["O", 0.3241, 0.4747, 0.8648], ["Nb", 0.4415, 0.3987, 0.2591], ["O", 0.9522, 0.0367, 0.5279], ["O", 0.9841, 0.1274, 0.6296], ["Al", 0.7343, 0.4637, 0.2565], ["O", 0.1103, 0.846, 0.7824], ["Nb", 0.0177, 0.1116, 0.4591], ["O", 0.587, 0.3376, 0.3723], ["Nb", 0.4278, 0.3816, 0.8246], ["O", 0.5394, 0.0746, 0.3727], ["Nb", 0.4372, 0.0554, 0.7754], ["O", 0.9686, 0.5543, 0.6363], ["O", 0.5907, 0.3667, 0.2167], ["Al", 0.7337, 0.1328, 0.8453], ["O", 0.3561, 0.8638, 0.7692], ["O", 0.8039, 0.314, 0.8278], ["O", 0.6292, 0.3948, 0.653], ["O", 0.5485, 0.5663, 0.8236], ["O", 0.053, 0.48, 0.8871], ["O", 0.5078, 0.4992, 0.4855], ["Al", 0.9404, 0.6538, 0.4945], ["Nb", 0.9076, 0.4794, 0.8596], ["O", 0.9163, 0.5046, 0.5209], ["O", 0.3345, 0.2109, 0.2358], ["Al", 0.1699, 0.4645, 0.8447], ["O", 0.8641, 0.156, 0.7896], ["O", 0.8733, 0.4052, 0.7265], ["O", 0.2781, 0.4379, 0.4019], ["Nb", 0.5999, 0.6651, 0.759], ["O", 0.0745, 0.2098, 0.7179], ["O", 0.9836, 0.6062, 0.8128], ["O", 0.4536, 0.1578, 0.6367], ["Al", 0.6238, 0.5229, 0.5305], ["O", 0.1231, 0.4074, 0.7812], ["Al", 0.2602, 0.2791, 0.3675], ["O", 0.6093, 0.1448, 0.8887], ["Nb", 0.6062, 0.2472, 0.59], ["Al", 0.1537, 0.7169, 0.7861], ["O", 0.678, 0.6684, 0.3837], ["O", 0.4645, 0.1411, 0.4606], ["O", 0.5559, 0.3048, 0.8179], ["O", 0.2498, 0.8899, 0.6141], ["O", 0.8778, 0.1427, 0.4469], ["Nb", 0.7698, 0.2287, 0.7449], ["O", 0.7461, 0.9543, 0.3716], ["Nb", 0.2558, 0.0306, 0.6485], ["Nb", 0.054, 0.1979, 0.7847], ["O", 0.3316, 0.0617, 0.8261], ["O", 0.8216, 0.0928, 0.8876], ["O", 0.5955, 0.2221, 0.7324], ["O", 0.169, 0.6352, 0.5693], ["O", 0.6952, 0.9141, 0.6327], ["O", 0.0272, 0.7144, 0.4377], ["O", 0.7795, 0.7382, 0.7738], ["O", 0.0815, 0.7089, 0.3271], ["Nb", 0.4332, 0.1449, 0.3936], ["O", 0.6247, 0.5059, 0.2939], ["O", 0.5466, 0.0938, 0.5534], ["O", 0.2777, 0.129, 0.3478], ["O", 0.8737, 0.9358, 0.7083], ["O", 0.7557, 0.46, 0.8988], ["O", 0.4169, 0.6714, 0.6082], ["Al", 0.8344, 0.0291, 0.6667], ["O", 0.1779, 0.0917, 0.6004], ["Al", 0.1496, 0.9727, 0.8276], ["O", 0.1033, 0.9947, 0.4556], ["Nb", 0.7093, 0.0745, 0.4054], ["Al", 0.1678, 0.8796, 0.4639], ["O", 0.9224, 0.6894, 0.711], ["O", 0.287, 0.3817, 0.5942], ["O", 0.964, 0.8572, 0.3696], ["Al", 0.2069, 0.8024, 0.557], ["O", 0.2629, 0.2738, 0.797], ["O", 0.3758, 0.6096, 0.7453], ["O", 0.3049, 0.5401, 0.5072], ["Al", 0.7977, 0.8351, 0.3893], ["Nb", 0.8052, 0.8348, 0.5217], ["O", 0.6052, 0.6771, 0.6872], ["O", 0.0695, 0.797, 0.5254], ["O", 0.0918, 0.1476, 0.3893], ["O", 0.3102, 0.8897, 0.5042], ["Al", 0.0055, 0.0205, 0.5867], ["Nb", 0.2648, 0.5326, 0.571], ["O", 0.1055, 0.9474, 0.6891], ["Al", 0.9698, 0.5692, 0.7003], ["Al", 0.131, 0.0044, 0.3851], ["Al", 0.4009, 0.7394, 0.7861], ["O", 0.4249, 0.5044, 0.2165], ["Nb", 0.9579, 0.8511, 0.7383], ["Al", 0.7554, 0.361, 0.353], ["O", 0.8813, 0.8504, 0.5881], ["O", 0.598, 0.9955, 0.461], ["O", 0.5104, 0.4325, 0.7457], ["Al", 0.4815, 0.0195, 0.4947], ["Nb", 0.3307, 0.4028, 0.4604], ["O", 0.0446, 0.0235, 0.7951], ["Nb", 0.4991, 0.3054, 0.6973], ["H", 0.5553, 0.2707, 0.2169], ["H", 0.9466, 0.6454, 0.2425], ["H", 0.2827, 0.1476, 0.2618], ["H", 0.1772, 0.765, 0.331], ["H", 0.1363, 0.9493, 0.9153], ["H", 0.7825, 0.0654, 0.9203], ["H", 0.3978, 0.5614, 0.8746], ["H", 0.9988, 0.2222, 0.8783]]}, "structure_after_r2scan": {"lattice_angstrom": [[11.424, 0.0, 0.0], [-5.712, 9.894, 0.0], [0.0, 0.0, 26.822]], "sites_fractional": [["W", 0.1851, 0.7273, 0.0592], ["Se", 0.8571, 0.396, 0.9974], ["Se", 0.8519, 0.3943, 0.1216], ["W", 0.3494, 0.0577, 0.0578], ["Se", 0.0179, 0.7256, 0.9965], ["Se", 0.0179, 0.7274, 0.1215], ["W", 0.186, 0.2277, 0.0589], ["Se", 0.8516, 0.8948, 0.9966], ["Se", 0.8533, 0.8945, 0.1215], ["W", 0.3524, 0.5611, 0.0601], ["Se", 0.0192, 0.2282, 0.9969], ["Se", 0.0201, 0.2274, 0.1218], ["W", 0.518, 0.8944, 0.0592], ["Se", 0.1872, 0.5612, 0.9976], ["Se", 0.1861, 0.5618, 0.1224], ["W", 0.5181, 0.3974, 0.0588], ["Se", 0.1841, 0.0611, 0.9963], ["Se", 0.1853, 0.0596, 0.1208], ["W", 0.6857, 0.7291, 0.0593], ["Se", 0.3507, 0.3964, 0.9969], ["Se", 0.3514, 0.3931, 0.1217], ["W", 0.8528, 0.0611, 0.0594], ["Se", 0.518, 0.7275, 0.9972], ["Se", 0.5192, 0.7287, 0.1221], ["W", 0.6882, 0.2277, 0.0584], ["Se", 0.351, 0.8916, 0.9961], ["Se", 0.3511, 0.8947, 0.1213], ["W", 0.8511, 0.5609, 0.0592], ["Se", 0.5194, 0.2296, 0.9973], ["Se", 0.5173, 0.2258, 0.1187], ["W", 0.0183, 0.8935, 0.0585], ["Se", 0.6854, 0.564, 0.9969], ["Se", 0.6849, 0.5624, 0.1216], ["W", 0.0207, 0.3948, 0.0598], ["Se", 0.6859, 0.0592, 0.9972], ["Se", 0.6858, 0.0616, 0.1215], ["Nb", 0.5994, 0.72, 0.6194], ["Al", 0.9724, 0.6922, 0.3741], ["O", 0.7886, 0.2839, 0.5982], ["O", 0.1581, 0.2573, 0.4902], ["O", 0.7564, 0.3498, 0.2898], ["O", 0.8214, 0.533, 0.3691], ["O", 0.607, 0.3557, 0.5473], ["O", 0.0753, 0.8929, 0.8861], ["Al", 0.1979, 0.5049, 0.7282], ["Al", 0.6553, 0.5162, 0.3616], ["O", 0.177, 0.4298, 0.6695], ["O", 0.2517, 0.9437, 0.4063], ["O", 0.0694, 0.3721, 0.5777], ["Nb", 0.9546, 0.4429, 0.5805], ["O", 0.3561, 0.2702, 0.423], ["O", 0.1162, 0.6069, 0.7294], ["O", 0.0763, 0.2589, 0.8553], ["Nb", 0.5672, 0.2762, 0.8933], ["O", 0.7685, 0.1249, 0.6916], ["O", 0.3337, 0.3687, 0.3147], ["O", 0.3509, 0.0852, 0.7228], ["O", 0.7918, 0.2493, 0.3863], ["O", 0.3167, 0.254, 0.6725], ["O", 0.5618, 0.7832, 0.7919], ["O", 0.4223, 0.3125, 0.8963], ["O", 0.6141, 0.0685, 0.7972], ["O", 0.2374, 0.6457, 0.821], ["O", 0.8715, 0.6064, 0.2312], ["O", 0.7831, 0.6406, 0.507], ["Nb", 0.1725, 0.2729, 0.6457], ["O", 0.6426, 0.7931, 0.5402], ["O", 0.8382, 0.8852, 0.454], ["O", 0.616, 0.5831, 0.5887], ["O", 0.3203, 0.4702, 0.8624], ["Nb", 0.4446, 0.4095, 0.2588], ["O", 0.9504, 0.0268, 0.5288], ["O", 0.9794, 0.121, 0.6296], ["Al", 0.7368, 0.4686, 0.2583], ["O", 0.0951, 0.82, 0.7853], ["Nb", 0.0151, 0.1033, 0.4598], ["O", 0.5844, 0.3312, 0.374], ["Nb", 0.4241, 0.3719, 0.8272], ["O", 0.5374, 0.0679, 0.3739], ["Nb", 0.4342, 0.0489, 0.7767], ["O", 0.962, 0.5389, 0.6363], ["O", 0.5974, 0.3875, 0.2156], ["Al", 0.7027, 0.1131, 0.8545], ["O", 0.3692, 0.8672, 0.7644], ["O", 0.8025, 0.2895, 0.8341], ["O", 0.6322, 0.3835, 0.654], ["O", 0.5502, 0.5542, 0.8245], ["O", 0.0499, 0.4634, 0.8878], ["O", 0.5043, 0.4865, 0.4867], ["Al", 0.9376, 0.6431, 0.4946], ["Nb", 0.8944, 0.4539, 0.8667], ["O", 0.9145, 0.4936, 0.5206], ["O", 0.3373, 0.2299, 0.2276], ["Al", 0.1618, 0.4491, 0.8436], ["O", 0.8769, 0.15, 0.7809], ["O", 0.8654, 0.3901, 0.7287], ["O", 0.2726, 0.4284, 0.4028], ["Nb", 0.5917, 0.6537, 0.7599], ["O", 0.0908, 0.2034, 0.7157], ["O", 0.9565, 0.5732, 0.8165], ["O", 0.4555, 0.1453, 0.6385], ["Al", 0.621, 0.5115, 0.5315], ["O", 0.123, 0.3959, 0.7796], ["Al", 0.258, 0.2718, 0.3677], ["O", 0.5813, 0.1217, 0.8937], ["Nb", 0.6046, 0.2338, 0.5907], ["Al", 0.12, 0.6809, 0.7887], ["O", 0.675, 0.6607, 0.3878], ["O", 0.4601, 0.1322, 0.4614], ["O", 0.542, 0.2861, 0.8239], ["O", 0.2475, 0.887, 0.6134], ["O", 0.8757, 0.1352, 0.4481], ["Nb", 0.7666, 0.2128, 0.7473], ["O", 0.7447, 0.9479, 0.3723], ["Nb", 0.256, 0.0257, 0.6502], ["Nb", 0.0586, 0.1863, 0.7821], ["O", 0.3203, 0.041, 0.8272], ["O", 0.8109, 0.0708, 0.8822], ["O", 0.5922, 0.2152, 0.7367], ["O", 0.1663, 0.6272, 0.5703], ["O", 0.6934, 0.9063, 0.6313], ["O", 0.025, 0.7061, 0.4382], ["O", 0.7731, 0.7338, 0.7728], ["O", 0.0804, 0.6999, 0.3283], ["Nb", 0.4309, 0.1391, 0.3942], ["O", 0.6261, 0.5081, 0.2965], ["O", 0.5428, 0.0817, 0.5533], ["O", 0.2761, 0.1211, 0.3488], ["O", 0.8747, 0.9308, 0.7067], ["O", 0.7351, 0.4335, 0.9024], ["O", 0.4164, 0.6649, 0.6089], ["Al", 0.8289, 0.0222, 0.6663], ["O", 0.1736, 0.0868, 0.6029], ["Al", 0.1399, 0.9523, 0.8286], ["O", 0.1018, 0.9873, 0.4568], ["Nb", 0.7065, 0.0679, 0.4055], ["Al", 0.165, 0.8708, 0.4642], ["O", 0.914, 0.6759, 0.7118], ["O", 0.289, 0.3764, 0.593], ["O", 0.9607, 0.848, 0.3707], ["Al", 0.2027, 0.7938, 0.5574], ["O", 0.2642, 0.2639, 0.7962], ["O", 0.3686, 0.6017, 0.7433], ["O", 0.306, 0.5365, 0.5076], ["Al", 0.7951, 0.8279, 0.3904], ["Nb", 0.8047, 0.8244, 0.522], ["O", 0.6021, 0.6717, 0.6878], ["O", 0.0643, 0.7869, 0.526], ["O", 0.0882, 0.1379, 0.3901], ["O", 0.3061, 0.8798, 0.5044], ["Al", 0.001, 0.0112, 0.5879], ["Nb", 0.2649, 0.5268, 0.5714], ["O", 0.1056, 0.9345, 0.6907], ["Al", 0.9556, 0.5515, 0.7], ["Al", 0.1291, 0.9964, 0.3859], ["Al", 0.3904, 0.7308, 0.784], ["O", 0.4298, 0.5252, 0.222], ["Nb", 0.9526, 0.841, 0.7379], ["Al", 0.7508, 0.353, 0.3529], ["O", 0.8779, 0.8407, 0.5892], ["O", 0.5962, 0.9877, 0.4612], ["O", 0.5101, 0.4276, 0.7452], ["Al", 0.4772, 0.0099, 0.4942], ["Nb", 0.3271, 0.3951, 0.4611], ["O", 0.0429, 0.0077, 0.7928], ["Nb", 0.5014, 0.2987, 0.6986], ["H", 0.5594, 0.2919, 0.2102], ["H", 0.956, 0.6448, 0.2491], ["H", 0.2826, 0.1589, 0.2509], ["H", 0.1766, 0.7499, 0.332], ["H", 0.1128, 0.9422, 0.9164], ["H", 0.789, 0.0067, 0.9087], ["H", 0.3903, 0.5547, 0.8757], ["H", 0.9928, 0.2056, 0.8743]]}, "definitions": "The barrier for holes is the channel's valence edge less the insulator's, and that for electrons is the insulator's conduction edge less the channel's. By our own rule, the glass's valence edge passes over one filled level for every 20 anions, which in oxides usually puts it 0.2 to 0.7 eV under the highest, and with nitrogen can put it further. Its conduction edge passes over up to as many empty levels that are spread over fewer than ten atoms.", "run_times": ["r²SCAN and HSE06 on the channel in our DFT code, 2 runs (3 to 12 atoms): 24 to 45 s each on 16 vCPUs (AMD EPYC, Intel Xeon).", "melt, quench and vibrations of the glass with PET-MAD, 6 runs (108 atoms): 1,263 to 2,820 s each on 4 vCPUs (AMD EPYC, Intel Xeon).", "r²SCAN relaxation of the glass in our DFT code, 6 runs (108 atoms): 169 to 514 s each on 16 vCPUs (AMD EPYC, Intel Xeon).", "levels of the glass in our DFT code, once with HSE06 and twice with dielectric-dependent PBE0, 6 runs (108 atoms): 266 to 486 s each on 16 vCPUs (AMD EPYC, Intel Xeon).", "melt and quench of the film with PET-MAD, 16 runs (138 atoms): 1,612 to 2,773 s each on 4 vCPUs (AMD EPYC).", "relaxation of the sheet on the film with PET-MAD and D3, 16 runs (174 atoms): 408 to 718 s each on 4 vCPUs (AMD EPYC).", "r²SCAN+rVV10 relaxation of the stack in our DFT code, 16 runs (174 atoms): 78 to 182 s each on 16 vCPUs (AMD EPYC)."]}